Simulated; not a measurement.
{"formula": "Ho7FeI12", "space_group": "R-3", "property": "orbital make-up of the electronic states", "method": {"name": "r²SCAN+rVV10, with Löwdin's projections of the states", "program": "our DFT code", "known_error": "In our tests on 61 crystals, our DFT code and VASP agreed within 0.05 eV on a centre and 1 point on a share nine times in ten, but another choice of orbitals often changes a share by 10 to 60% of itself, and typically moves a centre by 0.1 eV, or by 0.3 for an early metal's d and 0.7 for a metal's p."}, "notes": ["Our DFT code projects the states on free atoms' orbitals, made orthogonal by Löwdin's method, and our own script averages over energy, so counts and shares are approximate.", "A shell's centre is the mean energy of the middle 80% of its filled states, over all its element's atoms, and its marks are the means around their 10% and 90% points. Its count includes its share of the bonds, so a formally empty shell has one too.", "Energies are from the valence-band top, and states are counted down to −12 eV, or −17 for Ho 5d and I 5p. A shell may have gaps between its marks, so its centre is a mean and needn't be a level. Weight in a distant band can pull a mark far out, and the centre too.", "The shares of the highest filled and the lowest empty state are means over any states that are degenerate with them. Those within 0.3 eV can differ, since a flatter band nearby can outweigh that state.", "The rest of the states lies in shells that aren't named, such as most elements' outer s, or in no orbital, as between the atoms. Most metals' empty p shells aren't projected on, so their neighbours' counts and shares take in part of that weight.", "The d shell of Ho is wide enough to take in part of the neighbours' states, so its weight in the filled states can be too high.", "These states are calculated without spin–orbit coupling, which would split I 5p, and could mix or swap the make-up of the band edges.", "The remaining notes are on the crystal's structure and ground state.", "Ho is calculated as trivalent, with its 4f electrons held in the core, so their moment and levels are left out. Its PAW file is pslibrary's, regenerated with an added f projector that was set by agreement with VASP.", "The ground state leaves out spin–orbit coupling, which may narrow or close its gap.", "Without a U, the gap in r²SCAN+rVV10 of a compound with moments on an open d shell can be several times too narrow.", "r²SCAN+rVV10 can choose the wrong magnetic order, or give one to a crystal that really has none."], "caution": "The crystal's structure or ground state is in some doubt; see the notes after the results.", "structure": {"cell": {"a": 15.264, "c": 10.596}, "sites": [["Ho", "3a", 0, 0, 0], ["Ho", "18f", 0.0432, 0.1559, 0.3645], ["Fe", "3b", 0, 0, 0.5], ["I", "18f", 0.0168, 0.587, 0.1609], ["I", "18f", 0.0508, 0.1809, 0.8379]], "relaxed_in": "r²SCAN+rVV10", "starting_structure": "a measured one from the Crystallography Open Database"}, "values": {"filled_shells": {"Ho 5d": {"electrons_per_atom": 2.1, "centre_eV": null, "lower_mark_eV": null, "upper_mark_eV": -0.3}, "Fe 3d": {"electrons_per_atom": 6.9, "centre_eV": -1.39, "lower_mark_eV": -1.7, "upper_mark_eV": -1.0}, "I 5p": {"electrons_per_atom": 5.3, "centre_eV": -4.34, "lower_mark_eV": -5.6, "upper_mark_eV": -3.1}}, "shares_within_0.3_eV_of_the_valence_band_top_percent": {"Ho 5d": 69, "I 5p": 9, "Fe 3d": 1, "the rest": 21}, "shares_within_0.3_eV_of_the_conduction_band_bottom_percent": {"Ho 5d": 74, "I 5p": 12, "Fe 3d": 2, "the rest": 13}, "shares_of_the_highest_filled_state_percent": {"Ho 5d": 68, "I 5p": 11, "the rest": 20}, "shares_of_the_lowest_empty_state_percent": {"Ho 5d": 70, "I 5p": 8, "Fe 3d": 1, "the rest": 22}, "other_spins_edge_below_the_valence_band_top_eV": 0.12, "other_spins_edge_above_the_conduction_band_bottom_eV": 0.05, "top_and_bottom_have_opposite_spins": false}, "ground_state": {"method": "r²SCAN+rVV10", "program": "our DFT code", "energy_above_hull_meV_per_atom": 0, "magnetic_order_without_4f_moments": "ferrimagnetic", "kind_of_order_is_decided_in_this_method": false}, "notes_on_the_results": {"notes": ["Part of Ho 5d lies far down, among the s bands, which pull its lower mark down to −9.1 eV, and can pull its centre too, which comes out at −3.00 eV, so neither is given as a value.", "The remaining notes are on the crystal's structure and ground state.", "The magnetic order is undecided, since an order that lay near or below parallel spins in rougher runs has no final run on this structure.", "A distortion to a lower symmetry strains the crystal by up to 0.4% and shifts atoms by up to 0.07 Å, which is averaged out in the structure that is given."]}, "run_times": {"this_property": ["Our DFT code, r²SCAN+rVV10 single point with density of states (40 atoms, 36 k-points, 168-point k-mesh for the density of states, spin-polarised): 32 min on 16 vCPUs (AMD EPYC)."]}}